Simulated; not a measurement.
{"formula": "Zn5TeSe4", "space_group": "R3m", "property": "spin–orbit splittings at the band edges", "method": {"name": "r²SCAN with spin–orbit coupling", "program": "dft", "known_error": "In our tests on 11 semiconductors with no atom heavier than tellurium, r²SCAN's split-off energies were typically 5% under the measured ones (in Carrier and Wei, arXiv:cond-mat/0403409), while its gaps are usually too narrow, and its spin splittings have had only one test against measurement (Sakano et al., arXiv:1205.3005)."}, "notes": ["The bands, and so the gap, were made self-consistent with spin–orbit coupling, with no atom moved.", "The remaining notes are on the crystal's structure and ground state.", "With spin–orbit coupling a gap in r²SCAN is usually too narrow, so it needn't be nearer the real one than the gap without."], "caution": "The crystal's structure or ground state is in some doubt; see the notes after the results.", "values": {"r²SCAN_gap_without_the_coupling_eV": 0.98, "r²SCAN_gap_with_the_coupling_eV": 0.72, "valence_top_at": "Γ", "conduction_bottom_at": "Γ", "valence_spin_splitting_meV": 0, "valence_spin_splitting_coefficient_α_eV_Å": "under 0.05", "conduction_spin_splitting_meV": 0, "conduction_spin_splitting_coefficient_α_eV_Å": 0.07}, "structure": {"cell": {"a": 4.072, "c": 49.845}, "sites": [["Zn", "3a", 0, 0, 0], ["Zn", "3a", 0, 0, 0.1946], ["Zn", "3a", 0, 0, 0.398], ["Zn", "3a", 0, 0, 0.593], ["Zn", "3a", 0, 0, 0.7963], ["Te", "3a", 0, 0, 0.6459], ["Se", "3a", 0, 0, 0.049], ["Se", "3a", 0, 0, 0.2439], ["Se", "3a", 0, 0, 0.4473], ["Se", "3a", 0, 0, 0.8456]], "relaxed_in": "r²SCAN", "starting_structure": "a calculated one from the Alexandria database"}, "ground_state": {"method": "r²SCAN", "program": "dft", "energy_above_hull_meV_per_atom": 20, "magnetic_order": "none"}, "notes_on_the_results": {"notes": ["Without the coupling, neither edge is a threefold level that lies clear of the other bands, so no split-off energy is given.", "Spins at the valence edge: the band's two branches lie within 1 meV of each other. Near Γ they have no splitting that is linear in k, or one with a coefficient under 0.05 eV Å.", "Spins at the conduction edge: the band's two branches lie within 1 meV of each other. Near Γ they part by 2αk, with a linear coefficient α of 0.07 eV Å across [0 0 1] and next to nothing along it. The spins circle round the point at right angles to k, in Rashba's pattern. Their component along any one axis makes up at most 50% of their squared length, with each direction of k weighted by its splitting squared. By the same measure, Rashba's pattern makes up 100%.", "The remaining notes are on the crystal's structure and ground state.", "Without spin–orbit coupling, a narrow gap in r²SCAN of a compound of Sb, Te, Hg or Tl can be too wide as well as too narrow."]}, "run_times": {"this_property": ["r²SCAN+SOC single point with band energies (10 atoms, 100 k-points, with a search for the band edges over many further k-points): 45 s on 16 vCPUs (AMD EPYC)."]}}